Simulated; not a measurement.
{"formula": "TlSi3BO8", "space_group": "P-1", "property": "relaxed structure and formation energy", "method": {"name": "r²SCAN", "program": "our DFT code", "known_error": "On oxides and halides in our tests, it missed measured formation enthalpies by 0.07 eV per atom and volumes by 1% on average. Its competing phases and elements may have used any of our builds. Put on one zero, their energies agreed within 0.13 meV per atom in nine of ten, but about one magnetic run in fifty ended in another state."}, "notes": ["A learned potential took the relaxation's first steps, and DFT finished it. No distortion of lower symmetry was looked for, except any that an order of spins or orbitals brings, so the crystal may be unstable against one.", "The values with spin–orbit coupling rest on a further run, with no atom moved. All the others leave it out. In our tests on six compounds, our DFT code and VASP differed by 0.01 eV per atom on average in the coupling's effect on the formation energy.", "The hull is built from a list of measured and predicted phases of these elements, in the same method. Most of those were relaxed by a learned potential and then loosely by DFT, which in a few left the potential's cell as it was.", "Without spin–orbit coupling, which lowers free atoms of Tl, Pb, Bi and Po, the cohesive energy is too high.", "A label such as Si1 counts that element's sites, in the structure's order.", "Our list of phases has no other structure of this formula, so none was compared.", "The gap in r²SCAN is typically 20 to 30% too narrow, by our tests.", "With spin–orbit coupling a gap in r²SCAN is usually too narrow, so it needn't be nearer the real one than the gap without."], "values": {"formation_energy_eV_per_atom": -2.704, "energy_above_hull_meV_per_atom": 5, "cohesive_energy_eV_per_atom": 6.17, "band_gap_eV": 4.81, "gap_is_direct": false, "least_direct_gap_eV": 4.88, "density_g_per_cm3": 4.26, "volume_Å3_per_atom": 12.8, "magnetic_order": "none", "formation_energy_with_spin_orbit_eV_per_atom": -2.689, "band_gap_with_spin_orbit_eV": 4.56, "least_direct_gap_with_spin_orbit_eV": 4.62, "dimensions_of_bonding": 3, "is_polar": false, "nearest_neighbours_Å": {"B–O": 1.46, "Si–O": 1.59, "Tl–O": 2.86}, "neighbours": {"Tl": "10 O at 2.86 to 3.41 Å [1 more O at 3.79 Å]", "Si1, Si2 and Si3": "4 O at 1.59 to 1.64 Å [SiO₄ tetrahedron, angles 104 to 114°]", "B": "4 O (2 at 1.46, 1 at 1.47 and 1 at 1.49 Å)", "O1": "1 B at 1.49 Å, 1 Si at 1.60 Å (B–O–Si 139°) and 2 Tl at 2.88 and 2.95 Å", "O2 and O4": "2 Si at 1.61 to 1.63 Å (132 to 147° apart) and 1 Tl at 3.05 to 3.41 Å", "O3 and O5": "1 B at 1.46 Å, 1 Si at 1.59 to 1.61 Å (B–O–Si 129 to 146°) and 1 Tl at 2.94 to 3.26 Å", "O6": "2 Si at 1.62 and 1.64 Å (145° apart) and 2 Tl at 3.15 and 3.19 Å", "O7": "1 B at 1.47 Å, 1 Si at 1.61 Å (B–O–Si 137°) and 1 Tl at 2.86 Å", "O8": "2 Si at 1.63 Å (145° apart) and 1 Tl at 2.91 Å"}, "shortest_distances_of_other_pairs_Å": {"Si–Si": 2.98, "Tl–B": 3.5, "Tl–Si": 3.54}, "lowest_mixture_of_other_formulas": [{"formula": "TlSi2BO6", "space_group": "P2_12_12_1", "share_of_atoms": 0.769, "formation_energy_eV_per_atom": -2.616, "structure_is_by_analogy": true}, {"formula": "SiO2", "space_group": "P3_221", "share_of_atoms": 0.231, "formation_energy_eV_per_atom": -3.021, "structure_is_from": "the Materials Project"}], "energy_above_that_mixture_meV_per_atom": 5}, "structure": {"cell": {"a": 6.912, "b": 7.548, "c": 7.694, "alpha": 109.59, "beta": 104.15, "gamma": 107.52}, "sites": [["Tl", "2i", 0.1741, 0.2872, 0.2931], ["Si", "2i", 0.2043, 0.8067, 0.2052], ["Si", "2i", 0.3202, 0.8521, 0.6216], ["Si", "2i", 0.3433, 0.5977, 0.8641], ["B", "2i", 0.2248, 0.1978, 0.8275], ["O", "2i", 0.0134, 0.1561, 0.8582], ["O", "2i", 0.2135, 0.6419, 0.0127], ["O", "2i", 0.2025, 0.0006, 0.6829], ["O", "2i", 0.2288, 0.7283, 0.3786], ["O", "2i", 0.2713, 0.3523, 0.7518], ["O", "2i", 0.2604, 0.669, 0.6915], ["O", "2i", 0.3956, 0.2669, 0.0229], ["O", "2i", 0.4134, 0.0289, 0.2921]], "relaxed_in": "r²SCAN", "before_relaxation": {"source": "a guess, made by putting other elements into another crystal's structure, and relaxing or resizing it with learned potentials", "space_group": "P-1", "cell": {"a": 6.921, "b": 7.571, "c": 7.663, "alpha": 110.62, "beta": 103.51, "gamma": 105.96}, "sites": [["Tl", "2i", 0.159, 0.289, 0.2916], ["Si", "2i", 0.2057, 0.8103, 0.2071], ["Si", "2i", 0.3351, 0.8538, 0.6244], ["Si", "2i", 0.3492, 0.5928, 0.8606], ["B", "2i", 0.2268, 0.2028, 0.827], ["O", "2i", 0.0156, 0.1593, 0.8539], ["O", "2i", 0.22, 0.6495, 0.0107], ["O", "2i", 0.2208, 0.0066, 0.6938], ["O", "2i", 0.241, 0.7321, 0.38], ["O", "2i", 0.2643, 0.347, 0.7404], ["O", "2i", 0.278, 0.6707, 0.6909], ["O", "2i", 0.393, 0.2893, 0.0282], ["O", "2i", 0.4029, 0.0335, 0.2938]]}}, "notes_on_the_results": {"notes": ["Through its 10 O, Tl shares edges with 2 Tl, 6 Si and 2 B, and corners with 3 Si and 1 B. Through their 4 O, Si1 and Si2 each share edges with 2 Tl, and corners with 1 Tl, 3 Si (Si–O–Si 132 to 147°) and 1 B. Through its 4 O, Si3 shares edges with 2 Tl, and corners with 1 Tl, 2 Si (Si–O–Si 145 to 147°) and 2 B. Through its 4 O, B shares edges with 2 Tl, and corners with 1 Tl and 4 Si.", "The formation energy is relative to hcp Tl, diamond Si, α-rhombohedral B and O₂ molecules.", "No moments survive from a start with parallel spins.", "The band gap is indirect, from the zone-boundary point k = (0, 0.5, −0.5) to the zone-boundary point k = (0.5, 0, −0.5). The least direct gap lies at the zone-boundary point k = (0.5, −0.5, 0). Here k is in the reciprocal axes of the conventional cell."]}, "run_times": {"relaxation_and_ground_state": ["The learned potential PET-MAD, first guess at the structure, which DFT may not use (26 atoms): 14 s on 4 vCPUs (AMD EPYC).", "Our DFT code, r²SCAN single point (26 atoms, 36 k-points, spin-polarised): 15 s on 16 vCPUs (Intel Xeon).", "Our DFT code, r²SCAN single point (26 atoms, 3×3×3 k-mesh): 17 s on 4 vCPUs (Intel Xeon).", "Our DFT code, r²SCAN relaxation, 2 runs (26 atoms): 25 s (36 k-points, 7 steps) and 28 s (150 k-points, 2 steps) on 16 vCPUs (Intel Xeon).", "Our DFT code, r²SCAN single point with band energies, 2 runs (26 atoms, 36 k-points): 15 s (bands at 62 k-points) and 23 s (bands at 125 k-points) on 16 vCPUs (Intel Xeon).", "Our DFT code, r²SCAN+SOC single point with band energies, 2 runs (26 atoms, 3×3×3 k-mesh): 20 s (bands at 13 k-points) and 32 s (with a search for the band edges over many further k-points) on 16 vCPUs (Intel Xeon).", "Together these used 44 vCPU-minutes."]}}